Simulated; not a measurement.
{"formula": "KGe2N3", "space_group": "Cmc2_1", "property": "band gap", "method": {"name": "HSE06, without phonons or spin–orbit coupling, but for the values that name the coupling", "program": "dft", "known_error": "In our tests on 150 semiconductors to which it gave 1 to 4 eV, HSE06 missed the measured gap by 0.3 eV on average, and was up to about 1 eV too narrow in ionic ones."}, "notes": ["The remaining notes are on the crystal's structure and ground state.", "One of its competing phases is an azide, and r²SCAN makes azides too stable beside N₂. So an azide can seem stable though the real one would release energy by giving off N₂."], "values": {"band_gap_eV": 3.25, "gap_type": "direct", "valence_top_at": "Γ", "conduction_bottom_at": "Γ", "least_direct_gap_eV": 3.25, "band_gap_with_spin_orbit_eV": 3.25}, "structure": {"cell": {"a": 9.997, "b": 5.954, "c": 5.262}, "sites": [["K", "4a", 0, 0.1541, 0], ["Ge", "8b", 0.1735, 0.3565, 0.48], ["N", "4a", 0, 0.2991, 0.5128], ["N", "8b", 0.2359, 0.3821, 0.144]], "relaxed_in": "r²SCAN", "starting_structure": "a calculated one from the Materials Project"}, "ground_state": {"method": "r²SCAN", "program": "dft", "energy_above_hull_meV_per_atom": 0, "band_gap_eV": 2.29, "magnetic_order": "none"}, "notes_on_the_results": {"notes": ["Spin–orbit coupling doesn't change the gap in r²SCAN on this structure, and so is taken not to change HSE06's."]}, "run_times": {"this_property": ["HSE06 single point with band energies (12 atoms, 64 k-points, bands at 2 k-points): 42 s on 16 vCPUs (Intel Xeon).", "r²SCAN+SOC single point with band energies (12 atoms, 72 k-points, with a search for the band edges over many further k-points): 37 s on 16 vCPUs (Intel Xeon).", "Together these used 21 vCPU-minutes.", "Of these, the runs added for a study of the band edges with spin–orbit coupling (methods run: r²SCAN+SOC) used 9.9 vCPU-minutes.", "A calculation may also rest on runs that weren't added for it."]}}